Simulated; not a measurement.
{"material": "amorphous Ge₅₀Te₅₀", "family": "selector and phase-change alloys", "design": {"base": "Ge", "second": "Te", "second_percent": 50, "third": null, "third_percent": 0, "fourth": null, "fourth_percent": 0}, "nominal_atomic_percent": {"Ge": 50.0, "Te": 50.0}, "method": "One cell of this glass, which learned potentials quenched from the melt and DFT then relaxed. One cell's values scatter about the glass's. The melts were cooled under a load, which was chosen to bring six trial glasses near their measured densities. So fast a quench leaves more disorder than a real glass has, and the composition may really crystallise or unmix. The cells were relaxed in r²SCAN+rVV10 at one k-point, without spin, first by VASP and then more tightly by our DFT code, which moved this cell's atoms by up to 0.76 Å. The density, the neighbours, the spectrum and HSE06's levels are our DFT code's, of the cells as it left them. The moduli, the formation energy and any dielectric constant are VASP's, of the cells as VASP had left them. A cell counts as relaxed if no force is over 0.15 eV/Å. A learned potential proposes how the ions follow a strain or a field, and directions in which it slides are pinned. That can leave one cell's modulus a fifth too high. The moduli are Voigt's averages, an upper bound. Neighbours are counted within 0.4 Å of the sum of their covalent radii but not across four-membered rings, and their means are over the atoms. The mean bond length averages each kind of bond's median. The formation energy is from the elements' crystals and molecules, whose runs had their own cutoff and k-meshes, with no correction. The electrons' responses are plain r²SCAN's. The spectrum is our DFT code's, of independent electrons on a 2×2×2 mesh, with the empty bands raised by HSE06's shift. Tauc's line is fitted where α is 100,000 to 400,000 per cm. The index is at 1550 nm, from that spectrum alone. The index leaves out the defects' absorption, below the Tauc gap or under 0.25 eV in r²SCAN. A nearly gapless cell's index can be a fifth from the others'. In plain r²SCAN this cell's gap is 0.37 eV at Γ, but 0.04 eV on the spectrum's mesh, so a gap at Γ overstates its band gap.", "check_against_measurements": {"summary": "Against measurements on chalcogenide films and glasses, this method's mean error, and its root-mean-square error in a change, were: density 3% low and 4% (32 cases, and 1 with no value); Young's modulus 14% low and 20% (32 cases); index 7% high and 11% (18 cases); dielectric constant κ 4% high and 24% (8 cases, and 2 with no value); Tauc gap 22% low and 29% (27 cases). Over amorphous materials of all sorts, they were 1% high and 2% for 50 bond lengths, and 1% high and 13% for 53 coordination numbers. Between like materials the Tauc gap did no better than predicting no change. There were too few cases to judge dielectric constant κ. No formation energy or thermal conductivity was compared. The check didn't have our DFT code's relaxation, spectra and levels, so the errors with those are untested.", "properties": {"density": {"bar": "met", "least_change_taken_as_resolved": "10%"}, "Young's modulus": {"bar": "missed, with an error in a change of 20%, against a bar of 13% and 44% for predicting no change", "least_change_taken_as_resolved": "22%"}, "refractive index": {"bar": "missed, with an error in a change of 11%, against a bar of 3.5% and 22% for predicting no change", "least_change_taken_as_resolved": "13%"}, "mean bond length": {"bar": "missed, with an error in a change of 2.7% among films, against a bar of 2% and 22% for predicting no change", "least_change_taken_as_resolved": "4%"}, "mean coordination number": {"bar": "missed, with an error in a change of 13% (15% among films), against a bar of 10% and 69% for predicting no change", "least_change_taken_as_resolved": "17%"}}, "failed": {"Tauc gap, between like materials": "an error in a change of 29%, against a bar of 9% and 24% for predicting no change"}}, "atoms_in_the_cell": {"Ge": 50, "Te": 50}, "density_g_per_cm3": 5.65, "youngs_modulus_gpa": null, "mean_coordination": 3.06, "mean_bond_length_angstrom": 2.715, "formation_energy_ev_per_atom": 0.071, "refractive_index": 4.603, "tauc_gap_ev": 0.515, "bulk_modulus_gpa": null, "shear_modulus_gpa": null, "hse06_gap_between_levels_at_gamma_ev": 0.496, "failures": ["It gave no response to a field. As VASP had left it, its gap in r²SCAN is under 0.25 eV, which is too narrow for a finite field."], "structure_from_the_learned_potential": {"cubic_cell_side_angstrom": 14.274, "positions_angstrom": {"Ge": [[12.263, 7.885, 11.346], [1.838, 10.908, 3.783], [5.854, 12.688, 0.219], [0.285, 8.774, 11.126], [2.646, 6.659, 4.844], [13.005, 0.809, 11.436], [4.632, 11.6, 6.228], [2.21, 12.962, 9.592], [14.244, 14.199, 9.411], [9.042, 11.722, 7.39], [9.754, 2.387, 10.138], [11.065, 5.799, 0.766], [4.405, 7.623, 12.388], [14.055, 5.072, 5.638], [9.375, 13.177, 0.267], [9.545, 10.825, 3.097], [11.296, 11.505, 13.592], [3.603, 7.126, 9.917], [11.461, 3.194, 1.471], [12.224, 12.915, 8.807], [3.45, 13.282, 0.868], [7.151, 2.637, 7.299], [2.071, 0.443, 6.146], [7.975, 3.891, 13.471], [13.333, 3.963, 8.078], [1.945, 5.297, 12.537], [0.841, 4.182, 2.017], [12.885, 6.86, 13.596], [5.973, 6.409, 6.876], [13.656, 14.216, 0.423], [5.601, 13.889, 6.621], [10.432, 6.297, 4.601], [5.333, 13.51, 10.369], [9.575, 5.698, 7.379], [12.687, 12.615, 2.143], [14.052, 8.643, 3.94], [4.044, 5.43, 0.694], [4.352, 2.189, 12.731], [8.006, 8.675, 5.206], [3.855, 9.347, 2.424], [1.048, 1.531, 13.068], [8.472, 8.287, 13.448], [1.741, 0.218, 3.623], [5.707, 10.517, 10.442], [9.537, 1.768, 7.737], [8.403, 1.553, 12.219], [5.111, 1.493, 2.936], [10.558, 9.246, 8.086], [1.927, 10.508, 10.283], [7.957, 4.454, 1.68]], "Te": [[12.13, 10.092, 1.476], [12.162, 3.321, 10.562], [0.865, 8.25, 13.643], [10.759, 13.787, 6.703], [14.117, 1.383, 7.213], [7.078, 12.394, 12.134], [3.698, 10.316, 12.266], [8.983, 6.911, 2.237], [12.923, 10.487, 8.352], [1.979, 11.047, 1.069], [2.336, 2.991, 11.019], [1.03, 6.392, 10.13], [4.925, 7.909, 5.02], [6.814, 8.105, 11.251], [10.679, 13.611, 10.799], [3.975, 1.453, 7.583], [10.356, 9.71, 11.801], [13.672, 12.265, 12.739], [5.558, 4.775, 12.81], [11.167, 3.507, 6.529], [7.658, 10.869, 1.096], [1.867, 7.459, 2.464], [12.874, 6.167, 3.325], [6.139, 1.828, 10.684], [7.081, 0.871, 4.855], [11.298, 1.148, 13.975], [8.249, 4.504, 9.409], [13.876, 4.381, 13.584], [5.426, 7.835, 0.846], [7.545, 4.742, 5.611], [2.603, 2.427, 0.905], [0.709, 7.563, 6.379], [7.608, 8.214, 7.852], [2.21, 4.09, 4.792], [7.624, 11.362, 5.128], [3.378, 9.3, 8.439], [5.543, 4.296, 2.717], [2.833, 13.816, 12.561], [10.279, 13.434, 2.875], [14.015, 12.64, 4.398], [7.433, 13.612, 8.535], [2.017, 12.194, 7.008], [9.438, 2.925, 3.144], [3.941, 12.72, 3.86], [4.282, 5.141, 8.332], [10.848, 8.941, 5.348], [13.422, 2.279, 3.003], [6.75, 0.828, 0.822], [11.701, 6.865, 8.976], [9.676, 5.756, 12.655]]}}, "structure_relaxed_by_dft": {"cubic_cell_side_angstrom": 14.33, "positions_angstrom": {"Ge": [[12.253, 8.017, 11.402], [2.009, 10.915, 3.883], [5.91, 12.663, 0.246], [0.262, 8.902, 11.212], [2.536, 6.853, 4.867], [13.349, 0.845, 11.327], [5.168, 11.498, 6.338], [2.558, 13.43, 9.1], [0.223, 0.157, 9.208], [9.333, 11.908, 7.514], [9.853, 2.313, 10.144], [10.91, 5.837, 0.687], [4.295, 7.685, 12.279], [13.985, 5.419, 5.892], [9.619, 13.554, 14.316], [9.437, 10.705, 2.879], [11.364, 11.673, 13.459], [3.426, 7.212, 9.844], [11.807, 3.311, 1.559], [12.587, 13.094, 8.594], [3.519, 13.357, 0.911], [7.211, 2.685, 7.405], [2.378, 14.187, 5.33], [8.068, 3.833, 13.516], [13.358, 4.051, 8.247], [2.022, 5.462, 12.704], [0.799, 4.141, 2.583], [12.763, 6.899, 13.663], [5.955, 6.537, 7.005], [13.737, 14.032, 0.595], [5.82, 13.899, 6.717], [10.278, 6.012, 4.468], [5.54, 13.39, 10.399], [9.454, 5.849, 7.612], [12.533, 12.418, 2.183], [13.862, 8.591, 3.616], [4.053, 5.197, 0.599], [4.464, 2.005, 12.996], [8.104, 8.774, 5.271], [3.816, 9.278, 2.352], [0.944, 1.478, 13.238], [8.422, 8.319, 13.354], [1.108, 0.403, 2.647], [5.762, 10.537, 10.479], [9.659, 1.848, 7.677], [8.466, 1.447, 12.207], [5.154, 1.407, 2.986], [10.696, 9.355, 8.186], [1.846, 10.786, 10.325], [8.029, 4.467, 1.662]], "Te": [[11.744, 10.013, 1.27], [12.248, 3.291, 10.707], [0.444, 8.553, 13.847], [10.97, 13.971, 6.57], [0.024, 1.756, 7.196], [7.224, 12.269, 12.247], [3.735, 10.33, 12.291], [8.872, 7.019, 2.159], [13.089, 10.556, 8.434], [2.061, 11.095, 1.136], [2.396, 3.075, 11.394], [0.943, 6.431, 10.313], [4.877, 7.961, 5.04], [6.732, 8.034, 11.183], [11.094, 13.733, 10.716], [3.799, 1.129, 7.352], [10.316, 9.834, 11.71], [13.915, 12.298, 12.881], [5.673, 4.645, 12.828], [11.183, 3.784, 6.641], [7.104, 10.648, 1.461], [1.838, 7.358, 2.387], [12.78, 6.017, 3.327], [6.069, 1.685, 10.817], [7.154, 0.971, 4.935], [11.529, 1.155, 14.144], [8.248, 4.468, 9.546], [14.083, 4.582, 13.926], [5.218, 7.68, 0.581], [7.485, 4.813, 5.717], [2.464, 2.326, 1.276], [0.563, 8.025, 6.193], [7.62, 8.387, 7.918], [2.092, 4.305, 5.251], [7.789, 11.462, 5.322], [3.273, 9.451, 8.461], [5.589, 4.237, 2.66], [2.811, 13.882, 12.672], [10.092, 13.356, 2.715], [13.847, 12.084, 4.414], [7.675, 13.736, 8.673], [1.821, 12.033, 6.93], [9.641, 3.114, 3.201], [4.261, 12.645, 4.026], [4.392, 5.149, 8.561], [10.856, 8.777, 5.461], [13.488, 2.12, 3.537], [6.772, 0.822, 0.836], [11.765, 6.953, 9.065], [9.633, 5.832, 12.625]]}}, "structure_as_vasp_had_left_it": {"cubic_cell_side_angstrom": 14.364, "positions_angstrom": {"Ge": [[12.292, 7.975, 11.375], [2.063, 11.026, 3.858], [5.852, 12.694, 0.174], [0.274, 8.853, 11.206], [2.582, 6.848, 4.893], [13.245, 0.825, 11.436], [4.86, 11.675, 6.349], [2.321, 13.131, 9.522], [0.075, 14.339, 9.369], [9.215, 11.851, 7.5], [9.868, 2.294, 10.154], [10.972, 5.831, 0.643], [4.34, 7.687, 12.46], [13.994, 5.457, 5.786], [9.377, 13.255, 0.324], [9.536, 10.774, 3.151], [11.328, 11.556, 13.661], [3.57, 7.197, 9.943], [11.784, 3.255, 1.464], [12.452, 13.014, 8.751], [3.452, 13.401, 0.958], [7.279, 2.641, 7.328], [2.139, 0.377, 5.838], [8.031, 3.835, 13.541], [13.462, 4.01, 8.179], [2.002, 5.347, 12.692], [0.815, 4.232, 2.386], [12.822, 6.881, 13.623], [6.008, 6.449, 6.992], [13.616, 14.163, 0.42], [5.733, 14.029, 6.639], [10.388, 6.181, 4.467], [5.461, 13.509, 10.33], [9.548, 5.786, 7.523], [12.622, 12.551, 2.141], [14.091, 8.689, 3.635], [4.117, 5.32, 0.725], [4.394, 2.043, 12.904], [8.049, 8.753, 5.325], [3.869, 9.379, 2.4], [0.953, 1.532, 13.329], [8.425, 8.286, 13.446], [1.243, 0.39, 3.256], [5.776, 10.566, 10.479], [9.706, 1.79, 7.697], [8.432, 1.451, 12.205], [5.215, 1.329, 2.978], [10.712, 9.323, 8.219], [1.913, 10.637, 10.28], [8.064, 4.474, 1.666]], "Te": [[12.017, 10.03, 1.49], [12.3, 3.271, 10.627], [0.497, 8.511, 13.83], [10.952, 13.875, 6.663], [14.26, 1.457, 7.204], [7.161, 12.381, 12.179], [3.735, 10.381, 12.288], [8.972, 7.04, 2.149], [13.109, 10.552, 8.359], [2.02, 11.13, 1.122], [2.327, 2.992, 11.262], [1.011, 6.404, 10.312], [4.939, 7.923, 5.07], [6.746, 8.082, 11.267], [10.957, 13.72, 10.841], [4.019, 1.566, 7.257], [10.358, 9.751, 11.828], [13.793, 12.252, 12.896], [5.617, 4.693, 12.911], [11.279, 3.662, 6.61], [7.634, 10.873, 1.105], [1.938, 7.394, 2.388], [12.857, 6.231, 3.258], [6.079, 1.765, 10.747], [7.241, 0.902, 4.86], [11.294, 1.104, 14.195], [8.297, 4.452, 9.472], [14.026, 4.507, 13.901], [5.441, 7.925, 0.707], [7.591, 4.791, 5.659], [2.582, 2.595, 1.096], [0.631, 7.986, 6.268], [7.649, 8.294, 7.963], [2.039, 4.309, 5.133], [7.694, 11.435, 5.296], [3.344, 9.376, 8.432], [5.658, 4.213, 2.696], [2.708, 13.914, 12.752], [10.249, 13.425, 2.949], [14.088, 12.578, 4.325], [7.603, 13.763, 8.603], [2.017, 12.308, 6.984], [9.682, 3.11, 3.184], [4.233, 12.721, 3.93], [4.373, 5.119, 8.501], [10.828, 8.881, 5.444], [13.566, 2.261, 3.477], [6.832, 0.765, 0.796], [11.814, 6.898, 9.044], [9.652, 5.775, 12.632]]}}, "electronic_dielectric_constant": null, "notes_on_the_results": {"why_null": "Values of youngs_modulus_gpa, bulk_modulus_gpa and shear_modulus_gpa that aren't known to be sound are left out."}, "run_times": ["melt and quench on a learned NEP in LAMMPS, and an anneal on PET-MAD-S 1.6, 6 runs (100 atoms): 728 to 1,445 s each on 4 vCPUs (AMD EPYC, Intel Xeon).", "r²SCAN+rVV10 relaxation in our DFT code, 6 runs (100 atoms): 80 to 363 s each on 8 vCPUs (Intel Xeon).", "r²SCAN optical spectrum and HSE06 levels in our DFT code, 6 runs (100 atoms): 109 to 497 s each on 16 vCPUs (AMD EPYC, Intel Xeon)."]}